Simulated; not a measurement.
{"material": "amorphous Y₀.₇Si₀.₃O₁.₆₅ on GaN", "family": "amorphous insulators on GaN and silicon carbide", "design": {"channel": "GaN", "host": "Y", "guest": "Si", "share": 0.3, "nitrogen": 0}, "what": "one periodic stack of amorphous Y₀.₇Si₀.₃O₁.₆₅ and GaN(0001), with two interfaces", "formula": "Ga120Y28H18N120O75Si12", "method": "Quenched from the melt with the learned potential PET-MAD, and partly relaxed in r²SCAN with the channel's inner planes held. The barriers use this stack's line-up, HSE06 edges for the channel, and dielectric-dependent PBE0 edges for the vibrating glass. The channel is two mirrored halves, whose backs are capped with hydrogen and face each other across a gap.", "check_against_measurements": {"summary": "Barriers for holes were compared with 18 photoemission values from three groups, mostly of simple oxides on GaN. A change of insulator within one group's values was 0.63 eV off, against 1.03 eV for predicting no change, but among the metal oxides alone it was hardly better than predicting no change. Barriers for electrons failed the same check (1.6 eV off, no better than no change), and oxynitrides, the interface's own dipole and the other properties are unchecked.", "properties": {"barrier for holes": {"bar": "missed, with an error in a change of 0.63 eV, where 0.5 was allowed and predicting no change gives 1.03", "least_change_taken_as_resolved": "0.65 eV"}}, "failed": {"barrier for electrons": "an error in a change of 1.63 eV, against a bar of 0.50 and 1.60 for predicting no change"}}, "known_limit": "Against 12 measured cases on GaN and SiC, ten of this method's conduction edges were within about 0.8 eV, as often high as low. MgO's was about 3 eV too low, and that of an oxide of Al and Ti 1.5 eV too high. So a change in the barrier for electrons between insulators was no better than predicting none.", "caveats": ["By our own rule, a cell is partly crystallised if its cations' strongest Bragg peak is over half a perfect crystal's. Glassy ones have 0.15 to 0.4 of it, and some lie between.", "The hybrid's gaps of these glasses can miss those of real films by about 2 eV either way. Silica's is 9.9 eV against a measured 8.9 (Afanas'ev and Stesmans, 2000), and MgO's barriers on GaN are 2.3 eV for holes and 0.1 for electrons, against a measured 1.2 and 2.8 (Supardan and colleagues, 2019)."], "quench_ps": 13.8, "partly_crystallised": false, "strongest_bragg_peak_of_the_cations": 0.23, "barriers_ev": {"electrons": 2.102, "holes": 1.296}, "r2scan_gap_at_one_k_point_ev": 2.29, "largest_force_left_ev_angstrom": 0.113, "structure_from_learned_potential": {"lattice_angstrom": [[9.567, 5.524, 0.0], [-9.567, 5.524, 0.0], [0.0, 0.0, 45.563]], "sites_fractional": [["Ga", 0.998, 0.4966, 0.6182], ["Ga", 0.1691, 0.8318, 0.6149], ["Ga", 0.993, 0.0014, 0.6153], ["Ga", 0.1661, 0.3321, 0.6142], ["Ga", 0.3287, 0.6618, 0.6174], ["Ga", 0.3314, 0.1657, 0.6152], ["Ga", 0.4932, 0.495, 0.6157], ["Ga", 0.6622, 0.829, 0.6164], ["Ga", 0.5052, 0.006, 0.6168], ["Ga", 0.6673, 0.3371, 0.6118], ["Ga", 0.8275, 0.6614, 0.616], ["Ga", 0.8313, 0.165, 0.6151], ["N", 0.1635, 0.6627, 0.602], ["N", 0.3365, 0.0017, 0.6025], ["N", 0.1641, 0.1634, 0.6011], ["N", 0.3308, 0.4988, 0.6009], ["N", 0.4953, 0.834, 0.6033], ["N", 0.4971, 0.3318, 0.6009], ["N", 0.661, 0.6615, 0.6019], ["N", 0.8256, 0.9977, 0.6011], ["N", 0.6678, 0.1678, 0.6007], ["N", 0.8372, 0.5018, 0.6009], ["N", 0.9984, 0.8328, 0.603], ["N", 0.9981, 0.3303, 0.6022], ["Ga", 0.1663, 0.6655, 0.5593], ["Ga", 0.3343, 0.0004, 0.559], ["Ga", 0.1663, 0.166, 0.5585], ["Ga", 0.3334, 0.5005, 0.5586], ["Ga", 0.499, 0.8333, 0.5597], ["Ga", 0.4992, 0.3335, 0.5582], ["Ga", 0.6659, 0.6659, 0.5591], ["Ga", 0.8321, 0.9996, 0.5586], ["Ga", 0.6667, 0.1659, 0.5582], ["Ga", 0.8354, 0.5013, 0.5585], ["Ga", 0.9997, 0.8332, 0.5594], ["Ga", 0.9996, 0.3334, 0.559], ["N", 0.0, 0.5, 0.5448], ["N", 0.1667, 0.8333, 0.5448], ["N", 0.0, 0.0, 0.5448], ["N", 0.1667, 0.3333, 0.5448], ["N", 0.3333, 0.6667, 0.5448], ["N", 0.3333, 0.1667, 0.5448], ["N", 0.5, 0.5, 0.5448], ["N", 0.6667, 0.8333, 0.5448], ["N", 0.5, 0.0, 0.5448], ["N", 0.6667, 0.3333, 0.5448], ["N", 0.8333, 0.6667, 0.5448], ["N", 0.8333, 0.1667, 0.5448], ["Ga", 0.0, 0.5, 0.5018], ["Ga", 0.1667, 0.8333, 0.5018], ["Ga", 0.0, 0.0, 0.5018], ["Ga", 0.1667, 0.3333, 0.5018], ["Ga", 0.3333, 0.6667, 0.5018], ["Ga", 0.3333, 0.1667, 0.5018], ["Ga", 0.5, 0.5, 0.5018], ["Ga", 0.6667, 0.8333, 0.5018], ["Ga", 0.5, 0.0, 0.5018], ["Ga", 0.6667, 0.3333, 0.5018], ["Ga", 0.8333, 0.6667, 0.5018], ["Ga", 0.8333, 0.1667, 0.5018], ["N", 0.1667, 0.6667, 0.4877], ["N", 0.3333, 1.0, 0.4877], ["N", 0.1667, 0.1667, 0.4877], ["N", 0.3333, 0.5, 0.4877], ["N", 0.5, 0.8333, 0.4877], ["N", 0.5, 0.3333, 0.4877], ["N", 0.6667, 0.6667, 0.4877], ["N", 0.8333, 1.0, 0.4877], ["N", 0.6667, 0.1667, 0.4877], ["N", 0.8333, 0.5, 0.4877], ["N", 0.0, 0.8333, 0.4877], ["N", 1.0, 0.3333, 0.4877], ["Ga", 0.1667, 0.6667, 0.4448], ["Ga", 0.3333, 1.0, 0.4448], ["Ga", 0.1667, 0.1667, 0.4448], ["Ga", 0.3333, 0.5, 0.4448], ["Ga", 0.5, 0.8333, 0.4448], ["Ga", 0.5, 0.3333, 0.4448], ["Ga", 0.6667, 0.6667, 0.4448], ["Ga", 0.8333, 1.0, 0.4448], ["Ga", 0.6667, 0.1667, 0.4448], ["Ga", 0.8333, 0.5, 0.4448], ["Ga", 0.0, 0.8333, 0.4448], ["Ga", 1.0, 0.3333, 0.4448], ["N", 0.0, 0.5, 0.4307], ["N", 0.1667, 0.8333, 0.4307], ["N", 0.0, 0.0, 0.4307], ["N", 0.1667, 0.3333, 0.4307], ["N", 0.3333, 0.6667, 0.4307], ["N", 0.3333, 0.1667, 0.4307], ["N", 0.5, 0.5, 0.4307], ["N", 0.6667, 0.8333, 0.4307], ["N", 0.5, 0.0, 0.4307], ["N", 0.6667, 0.3333, 0.4307], ["N", 0.8333, 0.6667, 0.4307], ["N", 0.8333, 0.1667, 0.4307], ["Ga", 0.0, 0.5, 0.3878], ["Ga", 0.1667, 0.8333, 0.3878], ["Ga", 0.0, 0.0, 0.3878], ["Ga", 0.1667, 0.3333, 0.3878], ["Ga", 0.3333, 0.6667, 0.3878], ["Ga", 0.3333, 0.1667, 0.3878], ["Ga", 0.5, 0.5, 0.3878], ["Ga", 0.6667, 0.8333, 0.3878], ["Ga", 0.5, 0.0, 0.3878], ["Ga", 0.6667, 0.3333, 0.3878], ["Ga", 0.8333, 0.6667, 0.3878], ["Ga", 0.8333, 0.1667, 0.3878], ["N", 0.1667, 0.6667, 0.3737], ["N", 0.3333, 1.0, 0.3737], ["N", 0.1667, 0.1667, 0.3737], ["N", 0.3333, 0.5, 0.3737], ["N", 0.5, 0.8333, 0.3737], ["N", 0.5, 0.3333, 0.3737], ["N", 0.6667, 0.6667, 0.3737], ["N", 0.8333, 1.0, 0.3737], ["N", 0.6667, 0.1667, 0.3737], ["N", 0.8333, 0.5, 0.3737], ["N", 0.0, 0.8333, 0.3737], ["N", 1.0, 0.3333, 0.3737], ["H", 0.3333, 1.0, 0.3514], ["H", 0.1667, 0.1667, 0.3514], ["H", 0.3333, 0.5, 0.3514], ["H", 0.5, 0.8333, 0.3514], ["H", 0.6667, 0.6667, 0.3514], ["H", 0.6667, 0.1667, 0.3514], ["H", 0.8333, 0.5, 0.3514], ["H", 0.0, 0.8333, 0.3514], ["H", 1.0, 0.3333, 0.3514], ["Ga", 0.0001, 0.4976, 0.9992], ["Ga", 0.1685, 0.8315, 0.0063], ["Ga", 0.0002, 0.9961, 0.0004], ["Ga", 0.1665, 0.3313, 0.9981], ["Ga", 0.3312, 0.6649, 1.0], ["Ga", 0.3312, 0.1643, 0.9983], ["Ga", 0.4998, 0.501, 0.9975], ["Ga", 0.6649, 0.8341, 0.9996], ["Ga", 0.4952, 0.9972, 0.9997], ["Ga", 0.6694, 0.339, 0.0015], ["Ga", 0.8335, 0.6635, 0.0026], ["Ga", 0.8327, 0.1633, 0.9984], ["N", 0.1654, 0.6619, 0.0154], ["N", 0.3336, 0.0028, 0.0153], ["N", 0.1647, 0.1638, 0.0132], ["N", 0.3333, 0.4978, 0.0131], ["N", 0.4982, 0.8329, 0.0142], ["N", 0.497, 0.3333, 0.013], ["N", 0.6655, 0.6654, 0.0132], ["N", 0.8347, 0.9989, 0.0133], ["N", 0.6667, 0.166, 0.0129], ["N", 0.8376, 0.5009, 0.0155], ["N", 0.9983, 0.8321, 0.0158], ["N", 0.9989, 0.3294, 0.0132], ["Ga", 0.1665, 0.6645, 0.0577], ["Ga", 0.3349, 0.0021, 0.0577], ["Ga", 0.1667, 0.1666, 0.0564], ["Ga", 0.3334, 0.4994, 0.0562], ["Ga", 0.4996, 0.8334, 0.0568], ["Ga", 0.499, 0.3336, 0.0563], ["Ga", 0.6656, 0.6661, 0.0566], ["Ga", 0.8337, 0.0003, 0.0566], ["Ga", 0.6671, 0.1664, 0.0563], ["Ga", 0.8346, 0.5, 0.0577], ["Ga", 0.9992, 0.8336, 0.0582], ["Ga", 0.0, 0.3326, 0.0562], ["N", 0.0, 0.5, 0.071], ["N", 0.1667, 0.8333, 0.071], ["N", 0.0, 0.0, 0.071], ["N", 0.1667, 0.3333, 0.071], ["N", 0.3333, 0.6667, 0.071], ["N", 0.3333, 0.1667, 0.071], ["N", 0.5, 0.5, 0.071], ["N", 0.6667, 0.8333, 0.071], ["N", 0.5, 0.0, 0.071], ["N", 0.6667, 0.3333, 0.071], ["N", 0.8333, 0.6667, 0.071], ["N", 0.8333, 0.1667, 0.071], ["Ga", 0.0, 0.5, 0.114], ["Ga", 0.1667, 0.8333, 0.114], ["Ga", 0.0, 0.0, 0.114], ["Ga", 0.1667, 0.3333, 0.114], ["Ga", 0.3333, 0.6667, 0.114], ["Ga", 0.3333, 0.1667, 0.114], ["Ga", 0.5, 0.5, 0.114], ["Ga", 0.6667, 0.8333, 0.114], ["Ga", 0.5, 0.0, 0.114], ["Ga", 0.6667, 0.3333, 0.114], ["Ga", 0.8333, 0.6667, 0.114], ["Ga", 0.8333, 0.1667, 0.114], ["N", 0.1667, 0.6667, 0.1281], ["N", 0.3333, 1.0, 0.1281], ["N", 0.1667, 0.1667, 0.1281], ["N", 0.3333, 0.5, 0.1281], ["N", 0.5, 0.8333, 0.1281], ["N", 0.5, 0.3333, 0.1281], ["N", 0.6667, 0.6667, 0.1281], ["N", 0.8333, 1.0, 0.1281], ["N", 0.6667, 0.1667, 0.1281], ["N", 0.8333, 0.5, 0.1281], ["N", 0.0, 0.8333, 0.1281], ["N", 1.0, 0.3333, 0.1281], ["Ga", 0.1667, 0.6667, 0.171], ["Ga", 0.3333, 1.0, 0.171], ["Ga", 0.1667, 0.1667, 0.171], ["Ga", 0.3333, 0.5, 0.171], ["Ga", 0.5, 0.8333, 0.171], ["Ga", 0.5, 0.3333, 0.171], ["Ga", 0.6667, 0.6667, 0.171], ["Ga", 0.8333, 1.0, 0.171], ["Ga", 0.6667, 0.1667, 0.171], ["Ga", 0.8333, 0.5, 0.171], ["Ga", 0.0, 0.8333, 0.171], ["Ga", 1.0, 0.3333, 0.171], ["N", 0.0, 0.5, 0.1851], ["N", 0.1667, 0.8333, 0.1851], ["N", 0.0, 0.0, 0.1851], ["N", 0.1667, 0.3333, 0.1851], ["N", 0.3333, 0.6667, 0.1851], ["N", 0.3333, 0.1667, 0.1851], ["N", 0.5, 0.5, 0.1851], ["N", 0.6667, 0.8333, 0.1851], ["N", 0.5, 0.0, 0.1851], ["N", 0.6667, 0.3333, 0.1851], ["N", 0.8333, 0.6667, 0.1851], ["N", 0.8333, 0.1667, 0.1851], ["Ga", 0.0, 0.5, 0.228], ["Ga", 0.1667, 0.8333, 0.228], ["Ga", 0.0, 0.0, 0.228], ["Ga", 0.1667, 0.3333, 0.228], ["Ga", 0.3333, 0.6667, 0.228], ["Ga", 0.3333, 0.1667, 0.228], ["Ga", 0.5, 0.5, 0.228], ["Ga", 0.6667, 0.8333, 0.228], ["Ga", 0.5, 0.0, 0.228], ["Ga", 0.6667, 0.3333, 0.228], ["Ga", 0.8333, 0.6667, 0.228], ["Ga", 0.8333, 0.1667, 0.228], ["N", 0.1667, 0.6667, 0.2421], ["N", 0.3333, 1.0, 0.2421], ["N", 0.1667, 0.1667, 0.2421], ["N", 0.3333, 0.5, 0.2421], ["N", 0.5, 0.8333, 0.2421], ["N", 0.5, 0.3333, 0.2421], ["N", 0.6667, 0.6667, 0.2421], ["N", 0.8333, 1.0, 0.2421], ["N", 0.6667, 0.1667, 0.2421], ["N", 0.8333, 0.5, 0.2421], ["N", 0.0, 0.8333, 0.2421], ["N", 1.0, 0.3333, 0.2421], ["H", 0.3333, 1.0, 0.2644], ["H", 0.1667, 0.1667, 0.2644], ["H", 0.3333, 0.5, 0.2644], ["H", 0.5, 0.8333, 0.2644], ["H", 0.6667, 0.6667, 0.2644], ["H", 0.6667, 0.1667, 0.2644], ["H", 0.8333, 0.5, 0.2644], ["H", 0.0, 0.8333, 0.2644], ["H", 1.0, 0.3333, 0.2644], ["O", 0.3628, 0.8117, 0.9066], ["O", 0.018, 0.243, 0.8131], ["O", 0.3614, 0.6074, 0.7311], ["O", 0.5278, 0.3159, 0.9142], ["O", 0.9348, 0.918, 0.8762], ["Y", 0.8735, 0.6025, 0.8358], ["O", 0.0072, 0.4787, 0.658], ["O", 0.6828, 0.3415, 0.652], ["O", 0.9758, 0.5794, 0.7957], ["O", 0.1453, 0.24, 0.7665], ["O", 0.5486, 0.2403, 0.7737], ["O", 0.2851, 0.3046, 0.7039], ["Y", 0.8097, 0.4123, 0.7692], ["Si", 0.4145, 0.0802, 0.7671], ["O", 0.9617, 0.1518, 0.9009], ["Si", 0.008, 0.8116, 0.9501], ["Y", 0.0753, 0.0447, 0.7392], ["O", 0.9581, 0.9954, 0.6546], ["O", 0.3258, 0.6699, 0.96], ["O", 0.4144, 0.9572, 0.7873], ["Y", 0.244, 0.271, 0.8128], ["O", 0.2313, 0.0326, 0.8832], ["O", 0.2099, 0.4897, 0.7768], ["Si", 0.9861, 0.2058, 0.7777], ["O", 0.5006, 0.0759, 0.9034], ["Y", 0.3032, 0.992, 0.9309], ["Y", 0.7582, 0.837, 0.7917], ["O", 0.9132, 0.4133, 0.8488], ["O", 0.6186, 0.8542, 0.7154], ["Si", 0.3145, 0.3132, 0.669], ["O", 0.8992, 0.038, 0.7724], ["O", 0.8021, 0.2918, 0.9026], ["O", 0.664, 0.8478, 0.9599], ["O", 0.4537, 0.4101, 0.7874], ["O", 0.3298, 0.1812, 0.6566], ["Y", 0.6995, 0.5243, 0.9279], ["O", 0.6312, 0.9182, 0.8987], ["O", 0.7858, 0.5652, 0.7424], ["O", 0.2218, 0.7184, 0.7542], ["O", 0.648, 0.8148, 0.6559], ["O", 0.1647, 0.9811, 0.7056], ["Y", 0.461, 0.8194, 0.8219], ["Si", 0.353, 0.4953, 0.8703], ["Si", 0.2107, 0.5692, 0.7474], ["O", 0.545, 0.0708, 0.658], ["O", 0.7396, 0.9379, 0.8335], ["Si", 0.5358, 0.335, 0.8008], ["O", 0.4687, 0.6527, 0.8583], ["O", 0.4291, 0.2313, 0.8251], ["O", 0.0995, 0.4872, 0.7207], ["O", 0.1753, 0.312, 0.6549], ["O", 0.5057, 0.5148, 0.9556], ["O", 0.6971, 0.4248, 0.8096], ["Y", 0.1624, 0.8124, 0.7922], ["O", 0.1689, 0.3196, 0.9577], ["Y", 0.0237, 0.3173, 0.6879], ["Y", 0.3451, 0.3402, 0.9301], ["Y", 0.005, 0.8481, 0.674], ["O", 0.7496, 0.6931, 0.826], ["Y", 0.1638, 0.6619, 0.6848], ["O", 0.9803, 0.6759, 0.7069], ["O", 0.5545, 0.7922, 0.7821], ["O", 0.8657, 0.6753, 0.9612], ["O", 0.3995, 0.3771, 0.874], ["O", 0.5598, 0.5285, 0.7099], ["O", 0.3134, 0.6307, 0.6568], ["O", 0.9907, 0.9481, 0.9577], ["O", 0.8194, 0.5299, 0.8844], ["Y", 0.4905, 0.6723, 0.6864], ["Si", 0.0889, 0.9579, 0.8616], ["O", 0.1524, 0.8277, 0.9655], ["Y", 0.1628, 0.6599, 0.9307], ["Si", 0.4975, 0.9376, 0.8893], ["Y", 0.3582, 0.0129, 0.6895], ["O", 0.2629, 0.0668, 0.7721], ["O", 0.2414, 0.7076, 0.8208], ["Y", 0.7933, 0.9684, 0.6888], ["O", 0.0682, 0.8306, 0.8396], ["O", 0.0607, 0.8003, 0.9179], ["Si", 0.893, 0.4319, 0.8836], ["O", 0.2308, 0.4266, 0.8452], ["O", 0.6935, 0.375, 0.9622], ["Y", 0.6998, 0.7674, 0.8648], ["O", 0.8707, 0.8285, 0.7151], ["O", 0.1125, 0.0903, 0.8403], ["O", 0.691, 0.7094, 0.9112], ["O", 0.8272, 0.1534, 0.9567], ["Y", 0.4957, 0.7089, 0.9305], ["O", 0.1848, 0.8397, 0.6556], ["O", 0.0148, 0.4945, 0.9593], ["Y", 0.7238, 0.497, 0.691], ["Y", 0.9287, 0.1127, 0.8541], ["Y", 0.4645, 0.8539, 0.7433], ["Y", 0.6518, 0.1932, 0.9388], ["Y", 0.1, 0.4878, 0.8178], ["O", 0.9681, 0.1349, 0.7118], ["Y", 0.8298, 0.9611, 0.9272], ["O", 0.0476, 0.5009, 0.8984], ["O", 0.4885, 0.9684, 0.8554], ["O", 0.3148, 0.5103, 0.9047], ["Y", 0.3963, 0.4349, 0.7418], ["O", 0.4754, 0.0122, 0.9602], ["O", 0.313, 0.1564, 0.9575], ["Si", 0.6904, 0.2139, 0.6687], ["O", 0.9117, 0.2923, 0.7678], ["O", 0.9884, 0.8165, 0.7622], ["O", 0.8202, 0.6505, 0.6561], ["O", 0.4522, 0.4569, 0.6561], ["Si", 0.9101, 0.7223, 0.7334], ["O", 0.3619, 0.8254, 0.6994], ["O", 0.7223, 0.277, 0.7014], ["Y", 0.0054, 0.321, 0.9309], ["O", 0.8135, 0.1753, 0.6583], ["O", 0.4491, 0.0529, 0.7343], ["Y", 0.4504, 0.2047, 0.872]]}, "structure_after_r2scan": {"lattice_angstrom": [[9.567, 5.524, 0.0], [-9.567, 5.524, 0.0], [0.0, 0.0, 45.563]], "sites_fractional": [["Ga", 0.0001, 0.4966, 0.6186], ["Ga", 0.1711, 0.8328, 0.615], ["Ga", 0.995, 0.0027, 0.6154], ["Ga", 0.1682, 0.3328, 0.613], ["Ga", 0.3309, 0.6621, 0.6176], ["Ga", 0.3336, 0.1674, 0.6155], ["Ga", 0.4958, 0.4968, 0.6155], ["Ga", 0.6639, 0.83, 0.6167], ["Ga", 0.5076, 0.0075, 0.6169], ["Ga", 0.6693, 0.3384, 0.6119], ["Ga", 0.8299, 0.6624, 0.6167], ["Ga", 0.8334, 0.1666, 0.6156], ["N", 0.1655, 0.6635, 0.6023], ["N", 0.3386, 0.0032, 0.6027], ["N", 0.1662, 0.1635, 0.6009], ["N", 0.3336, 0.5002, 0.6006], ["N", 0.4972, 0.8351, 0.6033], ["N", 0.499, 0.333, 0.6009], ["N", 0.6637, 0.663, 0.6021], ["N", 0.8273, 0.9992, 0.6014], ["N", 0.6702, 0.1693, 0.6008], ["N", 0.8394, 0.5031, 0.6011], ["N", 0.0003, 0.8339, 0.6031], ["N", 0.9994, 0.3309, 0.602], ["Ga", 0.1664, 0.6654, 0.5595], ["Ga", 0.3346, 0.0007, 0.5592], ["Ga", 0.1665, 0.1658, 0.5585], ["Ga", 0.3339, 0.5009, 0.5584], ["Ga", 0.4992, 0.8334, 0.5599], ["Ga", 0.4993, 0.3336, 0.5584], ["Ga", 0.6664, 0.6662, 0.5592], ["Ga", 0.8321, 0.9999, 0.5588], ["Ga", 0.6671, 0.1662, 0.5583], ["Ga", 0.8358, 0.5018, 0.5588], ["Ga", 0.9998, 0.8332, 0.5596], ["Ga", 0.9994, 0.3334, 0.559], ["N", 0.0, 0.5, 0.5448], ["N", 0.1667, 0.8333, 0.5448], ["N", 0.0, 0.0, 0.5448], ["N", 0.1667, 0.3333, 0.5448], ["N", 0.3333, 0.6667, 0.5448], ["N", 0.3333, 0.1667, 0.5448], ["N", 0.5, 0.5, 0.5448], ["N", 0.6667, 0.8333, 0.5448], ["N", 0.5, 0.0, 0.5448], ["N", 0.6667, 0.3333, 0.5448], ["N", 0.8333, 0.6667, 0.5448], ["N", 0.8333, 0.1667, 0.5448], ["Ga", 0.0, 0.5, 0.5018], ["Ga", 0.1667, 0.8333, 0.5018], ["Ga", 0.0, 0.0, 0.5018], ["Ga", 0.1667, 0.3333, 0.5018], ["Ga", 0.3333, 0.6667, 0.5018], ["Ga", 0.3333, 0.1667, 0.5018], ["Ga", 0.5, 0.5, 0.5018], ["Ga", 0.6667, 0.8333, 0.5018], ["Ga", 0.5, 0.0, 0.5018], ["Ga", 0.6667, 0.3333, 0.5018], ["Ga", 0.8333, 0.6667, 0.5018], ["Ga", 0.8333, 0.1667, 0.5018], ["N", 0.1667, 0.6667, 0.4877], ["N", 0.3333, 1.0, 0.4877], ["N", 0.1667, 0.1667, 0.4877], ["N", 0.3333, 0.5, 0.4877], ["N", 0.5, 0.8333, 0.4877], ["N", 0.5, 0.3333, 0.4877], ["N", 0.6667, 0.6667, 0.4877], ["N", 0.8333, 1.0, 0.4877], ["N", 0.6667, 0.1667, 0.4877], ["N", 0.8333, 0.5, 0.4877], ["N", 0.0, 0.8333, 0.4877], ["N", 1.0, 0.3333, 0.4877], ["Ga", 0.1667, 0.6667, 0.4448], ["Ga", 0.3333, 1.0, 0.4448], ["Ga", 0.1667, 0.1667, 0.4448], ["Ga", 0.3333, 0.5, 0.4448], ["Ga", 0.5, 0.8333, 0.4448], ["Ga", 0.5, 0.3333, 0.4448], ["Ga", 0.6667, 0.6667, 0.4448], ["Ga", 0.8333, 1.0, 0.4448], ["Ga", 0.6667, 0.1667, 0.4448], ["Ga", 0.8333, 0.5, 0.4448], ["Ga", 0.0, 0.8333, 0.4448], ["Ga", 1.0, 0.3333, 0.4448], ["N", 0.0, 0.5, 0.4307], ["N", 0.1667, 0.8333, 0.4307], ["N", 0.0, 0.0, 0.4307], ["N", 0.1667, 0.3333, 0.4307], ["N", 0.3333, 0.6667, 0.4307], ["N", 0.3333, 0.1667, 0.4307], ["N", 0.5, 0.5, 0.4307], ["N", 0.6667, 0.8333, 0.4307], ["N", 0.5, 0.0, 0.4307], ["N", 0.6667, 0.3333, 0.4307], ["N", 0.8333, 0.6667, 0.4307], ["N", 0.8333, 0.1667, 0.4307], ["Ga", 0.0, 0.5, 0.3878], ["Ga", 0.1667, 0.8333, 0.3878], ["Ga", 0.0, 0.0, 0.3878], ["Ga", 0.1667, 0.3333, 0.3878], ["Ga", 0.3333, 0.6667, 0.3878], ["Ga", 0.3333, 0.1667, 0.3878], ["Ga", 0.5, 0.5, 0.3878], ["Ga", 0.6667, 0.8333, 0.3878], ["Ga", 0.5, 0.0, 0.3878], ["Ga", 0.6667, 0.3333, 0.3878], ["Ga", 0.8333, 0.6667, 0.3878], ["Ga", 0.8333, 0.1667, 0.3878], ["N", 0.1667, 0.6667, 0.3737], ["N", 0.3333, 1.0, 0.3737], ["N", 0.1667, 0.1667, 0.3737], ["N", 0.3333, 0.5, 0.3737], ["N", 0.5, 0.8333, 0.3737], ["N", 0.5, 0.3333, 0.3737], ["N", 0.6667, 0.6667, 0.3737], ["N", 0.8333, 1.0, 0.3737], ["N", 0.6667, 0.1667, 0.3737], ["N", 0.8333, 0.5, 0.3737], ["N", 0.0, 0.8333, 0.3737], ["N", 1.0, 0.3333, 0.3737], ["H", 0.3333, 1.0, 0.3514], ["H", 0.1667, 0.1667, 0.3514], ["H", 0.3333, 0.5, 0.3514], ["H", 0.5, 0.8333, 0.3514], ["H", 0.6667, 0.6667, 0.3514], ["H", 0.6667, 0.1667, 0.3514], ["H", 0.8333, 0.5, 0.3514], ["H", 0.0, 0.8333, 0.3514], ["H", 1.0, 0.3333, 0.3514], ["Ga", 0.0007, 0.4998, 0.9993], ["Ga", 0.1692, 0.8332, 0.0062], ["Ga", 0.0006, 0.9977, 0.0005], ["Ga", 0.1663, 0.333, 0.9991], ["Ga", 0.3321, 0.6659, 0.9994], ["Ga", 0.3321, 0.1658, 0.9991], ["Ga", 0.502, 0.5043, 0.9983], ["Ga", 0.6661, 0.836, 0.9992], ["Ga", 0.4951, 0.9981, 0.9996], ["Ga", 0.6683, 0.3399, 0.0004], ["Ga", 0.8341, 0.6654, 0.0023], ["Ga", 0.8341, 0.165, 0.999], ["N", 0.1669, 0.6639, 0.0152], ["N", 0.3341, 0.0037, 0.0155], ["N", 0.1651, 0.165, 0.0135], ["N", 0.3341, 0.4997, 0.0133], ["N", 0.4989, 0.8338, 0.0139], ["N", 0.498, 0.3353, 0.0132], ["N", 0.6677, 0.6686, 0.0135], ["N", 0.8356, 0.0003, 0.0135], ["N", 0.6672, 0.1678, 0.0127], ["N", 0.8365, 0.5016, 0.0149], ["N", 0.999, 0.8334, 0.0157], ["N", 0.9993, 0.3317, 0.0135], ["Ga", 0.1668, 0.6647, 0.0575], ["Ga", 0.335, 0.0021, 0.0578], ["Ga", 0.1667, 0.1667, 0.0565], ["Ga", 0.3335, 0.4999, 0.0563], ["Ga", 0.4995, 0.8333, 0.0566], ["Ga", 0.4994, 0.3339, 0.0563], ["Ga", 0.666, 0.6667, 0.0566], ["Ga", 0.8336, 0.0003, 0.0566], ["Ga", 0.667, 0.1668, 0.0562], ["Ga", 0.8343, 0.5, 0.0573], ["Ga", 0.9991, 0.8336, 0.0581], ["Ga", 1.0, 0.333, 0.0564], ["N", 0.0, 0.5, 0.071], ["N", 0.1667, 0.8333, 0.071], ["N", 0.0, 0.0, 0.071], ["N", 0.1667, 0.3333, 0.071], ["N", 0.3333, 0.6667, 0.071], ["N", 0.3333, 0.1667, 0.071], ["N", 0.5, 0.5, 0.071], ["N", 0.6667, 0.8333, 0.071], ["N", 0.5, 0.0, 0.071], ["N", 0.6667, 0.3333, 0.071], ["N", 0.8333, 0.6667, 0.071], ["N", 0.8333, 0.1667, 0.071], ["Ga", 0.0, 0.5, 0.114], ["Ga", 0.1667, 0.8333, 0.114], ["Ga", 0.0, 0.0, 0.114], ["Ga", 0.1667, 0.3333, 0.114], ["Ga", 0.3333, 0.6667, 0.114], ["Ga", 0.3333, 0.1667, 0.114], ["Ga", 0.5, 0.5, 0.114], ["Ga", 0.6667, 0.8333, 0.114], ["Ga", 0.5, 0.0, 0.114], ["Ga", 0.6667, 0.3333, 0.114], ["Ga", 0.8333, 0.6667, 0.114], ["Ga", 0.8333, 0.1667, 0.114], ["N", 0.1667, 0.6667, 0.1281], ["N", 0.3333, 1.0, 0.1281], ["N", 0.1667, 0.1667, 0.1281], ["N", 0.3333, 0.5, 0.1281], ["N", 0.5, 0.8333, 0.1281], ["N", 0.5, 0.3333, 0.1281], ["N", 0.6667, 0.6667, 0.1281], ["N", 0.8333, 1.0, 0.1281], ["N", 0.6667, 0.1667, 0.1281], ["N", 0.8333, 0.5, 0.1281], ["N", 0.0, 0.8333, 0.1281], ["N", 1.0, 0.3333, 0.1281], ["Ga", 0.1667, 0.6667, 0.171], ["Ga", 0.3333, 1.0, 0.171], ["Ga", 0.1667, 0.1667, 0.171], ["Ga", 0.3333, 0.5, 0.171], ["Ga", 0.5, 0.8333, 0.171], ["Ga", 0.5, 0.3333, 0.171], ["Ga", 0.6667, 0.6667, 0.171], ["Ga", 0.8333, 1.0, 0.171], ["Ga", 0.6667, 0.1667, 0.171], ["Ga", 0.8333, 0.5, 0.171], ["Ga", 0.0, 0.8333, 0.171], ["Ga", 1.0, 0.3333, 0.171], ["N", 0.0, 0.5, 0.1851], ["N", 0.1667, 0.8333, 0.1851], ["N", 0.0, 0.0, 0.1851], ["N", 0.1667, 0.3333, 0.1851], ["N", 0.3333, 0.6667, 0.1851], ["N", 0.3333, 0.1667, 0.1851], ["N", 0.5, 0.5, 0.1851], ["N", 0.6667, 0.8333, 0.1851], ["N", 0.5, 0.0, 0.1851], ["N", 0.6667, 0.3333, 0.1851], ["N", 0.8333, 0.6667, 0.1851], ["N", 0.8333, 0.1667, 0.1851], ["Ga", 0.0, 0.5, 0.228], ["Ga", 0.1667, 0.8333, 0.228], ["Ga", 0.0, 0.0, 0.228], ["Ga", 0.1667, 0.3333, 0.228], ["Ga", 0.3333, 0.6667, 0.228], ["Ga", 0.3333, 0.1667, 0.228], ["Ga", 0.5, 0.5, 0.228], ["Ga", 0.6667, 0.8333, 0.228], ["Ga", 0.5, 0.0, 0.228], ["Ga", 0.6667, 0.3333, 0.228], ["Ga", 0.8333, 0.6667, 0.228], ["Ga", 0.8333, 0.1667, 0.228], ["N", 0.1667, 0.6667, 0.2421], ["N", 0.3333, 1.0, 0.2421], ["N", 0.1667, 0.1667, 0.2421], ["N", 0.3333, 0.5, 0.2421], ["N", 0.5, 0.8333, 0.2421], ["N", 0.5, 0.3333, 0.2421], ["N", 0.6667, 0.6667, 0.2421], ["N", 0.8333, 1.0, 0.2421], ["N", 0.6667, 0.1667, 0.2421], ["N", 0.8333, 0.5, 0.2421], ["N", 0.0, 0.8333, 0.2421], ["N", 1.0, 0.3333, 0.2421], ["H", 0.3333, 1.0, 0.2644], ["H", 0.1667, 0.1667, 0.2644], ["H", 0.3333, 0.5, 0.2644], ["H", 0.5, 0.8333, 0.2644], ["H", 0.6667, 0.6667, 0.2644], ["H", 0.6667, 0.1667, 0.2644], ["H", 0.8333, 0.5, 0.2644], ["H", 0.0, 0.8333, 0.2644], ["H", 1.0, 0.3333, 0.2644], ["O", 0.363, 0.82, 0.9067], ["O", 0.0324, 0.2549, 0.8134], ["O", 0.3682, 0.6127, 0.7315], ["O", 0.5143, 0.3378, 0.9095], ["O", 0.9398, 0.9274, 0.8765], ["Y", 0.8765, 0.6069, 0.8348], ["O", 0.0117, 0.4782, 0.6583], ["O", 0.6878, 0.3452, 0.652], ["O", 0.9784, 0.5847, 0.7953], ["O", 0.1584, 0.2479, 0.7664], ["O", 0.5526, 0.2464, 0.7714], ["O", 0.2797, 0.3181, 0.7026], ["Y", 0.8144, 0.4142, 0.7687], ["Si", 0.4212, 0.0831, 0.7656], ["O", 0.9581, 0.1578, 0.901], ["Si", 0.0084, 0.8153, 0.9501], ["Y", 0.081, 0.0475, 0.74], ["O", 0.9634, 0.9997, 0.6547], ["O", 0.3264, 0.6676, 0.9593], ["O", 0.426, 0.9653, 0.7866], ["Y", 0.2613, 0.2937, 0.8165], ["O", 0.2338, 0.0393, 0.8836], ["O", 0.2196, 0.4967, 0.777], ["Si", 0.0016, 0.2163, 0.7781], ["O", 0.5015, 0.0872, 0.9038], ["Y", 0.3032, 0.9988, 0.9303], ["Y", 0.7656, 0.8451, 0.791], ["O", 0.9198, 0.4218, 0.8494], ["O", 0.6244, 0.8558, 0.7156], ["Si", 0.3188, 0.3193, 0.6684], ["O", 0.9121, 0.0478, 0.7736], ["O", 0.8037, 0.3066, 0.9039], ["O", 0.667, 0.8505, 0.9596], ["O", 0.4601, 0.4141, 0.788], ["O", 0.3357, 0.1868, 0.6569], ["Y", 0.6996, 0.5265, 0.9263], ["O", 0.6317, 0.9302, 0.9004], ["O", 0.7911, 0.5664, 0.7418], ["O", 0.2265, 0.7229, 0.7543], ["O", 0.6512, 0.8174, 0.6561], ["O", 0.1719, 0.9912, 0.7051], ["Y", 0.4683, 0.8328, 0.8213], ["Si", 0.3685, 0.5075, 0.8668], ["Si", 0.2173, 0.5749, 0.7475], ["O", 0.5486, 0.0741, 0.6578], ["O", 0.7484, 0.9472, 0.8334], ["Si", 0.5387, 0.333, 0.8], ["O", 0.4768, 0.6701, 0.8569], ["O", 0.4303, 0.2162, 0.8222], ["O", 0.1066, 0.4904, 0.7209], ["O", 0.1803, 0.314, 0.6532], ["O", 0.5109, 0.521, 0.957], ["O", 0.6995, 0.4223, 0.8096], ["Y", 0.1685, 0.8209, 0.7915], ["O", 0.1654, 0.3238, 0.9588], ["Y", 0.0407, 0.3194, 0.6883], ["Y", 0.3467, 0.3468, 0.9337], ["Y", 0.0101, 0.8526, 0.6746], ["O", 0.7564, 0.7011, 0.8251], ["Y", 0.1661, 0.6622, 0.6847], ["O", 0.9916, 0.6847, 0.7076], ["O", 0.5628, 0.8009, 0.7823], ["O", 0.8658, 0.678, 0.9609], ["O", 0.4173, 0.3946, 0.8579], ["O", 0.5584, 0.5248, 0.7109], ["O", 0.3174, 0.6308, 0.6568], ["O", 0.9918, 0.9519, 0.9581], ["O", 0.8307, 0.5444, 0.8845], ["Y", 0.4935, 0.6735, 0.6868], ["Si", 0.0928, 0.9655, 0.8615], ["O", 0.1532, 0.8317, 0.9655], ["Y", 0.1636, 0.6671, 0.931], ["Si", 0.4983, 0.9472, 0.8897], ["Y", 0.3622, 0.0123, 0.6892], ["O", 0.2658, 0.0599, 0.7697], ["O", 0.2476, 0.7177, 0.82], ["Y", 0.7974, 0.9721, 0.6889], ["O", 0.0717, 0.8384, 0.8398], ["O", 0.0621, 0.8069, 0.9179], ["Si", 0.8999, 0.4425, 0.8839], ["O", 0.2272, 0.443, 0.8471], ["O", 0.6818, 0.3667, 0.9607], ["Y", 0.7073, 0.7753, 0.8635], ["O", 0.8744, 0.8305, 0.7151], ["O", 0.1213, 0.102, 0.8413], ["O", 0.696, 0.7177, 0.9106], ["O", 0.8307, 0.1557, 0.9575], ["Y", 0.5, 0.7148, 0.9295], ["O", 0.1875, 0.8409, 0.6556], ["O", 0.014, 0.4997, 0.9595], ["Y", 0.7225, 0.4974, 0.6914], ["Y", 0.9352, 0.1229, 0.8536], ["Y", 0.471, 0.857, 0.7432], ["Y", 0.6572, 0.1856, 0.9392], ["Y", 0.1044, 0.4974, 0.817], ["O", 0.9709, 0.1366, 0.7126], ["Y", 0.8324, 0.9621, 0.9259], ["O", 0.0541, 0.5057, 0.8992], ["O", 0.4925, 0.9791, 0.8558], ["O", 0.3461, 0.5079, 0.9026], ["Y", 0.3924, 0.4342, 0.7429], ["O", 0.474, 0.0118, 0.9603], ["O", 0.3163, 0.1602, 0.9585], ["Si", 0.6936, 0.2173, 0.6689], ["O", 0.9239, 0.301, 0.7687], ["O", 0.9882, 0.8191, 0.7627], ["O", 0.8251, 0.6534, 0.6568], ["O", 0.4586, 0.4622, 0.6561], ["Si", 0.9143, 0.7251, 0.7336], ["O", 0.3661, 0.825, 0.699], ["O", 0.716, 0.2774, 0.7018], ["Y", 0.0045, 0.3251, 0.9313], ["O", 0.8174, 0.179, 0.6589], ["O", 0.4573, 0.0543, 0.7331], ["Y", 0.4497, 0.2098, 0.8697]]}, "definitions": "The barrier for holes is the channel's valence edge less the insulator's, and that for electrons is the insulator's conduction edge less the channel's. By our own rule, the glass's valence edge passes over one filled level for every 20 anions, which in oxides usually puts it 0.2 to 0.7 eV under the highest, and with nitrogen can put it further. Its conduction edge passes over up to as many empty levels that are spread over fewer than ten atoms.", "run_times": ["r²SCAN and HSE06 on the channel's crystal (4 atoms): 11 s on 16 vCPUs (Intel Xeon).", "melt, quench and vibrations of the glass with PET-MAD, 6 runs (106 atoms): 1,943 to 2,225 s each on 4 vCPUs (AMD EPYC).", "r²SCAN relaxation of the glass in the DFT code, 6 runs (106 atoms): 108 to 1,017 s each on 16 vCPUs (AMD EPYC, Intel Xeon).", "levels of the glass in the DFT code, once with HSE06 and twice with dielectric-dependent PBE0, 6 runs (106 atoms): 289 to 596 s each on 16 vCPUs (AMD EPYC, Intel Xeon).", "melt and quench of the insulator on the channel with PET-MAD, 10 runs (283 atoms): 672 to 2,338 s each on 16 vCPUs (AMD EPYC, Intel Xeon).", "r²SCAN relaxation of the stack in the DFT code, 10 runs (373 atoms): 312 to 608 s each on 16 vCPUs (AMD EPYC, Intel Xeon)."]}